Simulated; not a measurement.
{"formula": "AgCuGa2O4", "space_group": "P-6m2", "property": "Seebeck coefficient against doping and temperature", "of": {"carriers": "holes"}, "method": {"name": "Boltzmann equation at a constant relaxation time, on HSE06's bands with spin–orbit coupling, as our own script fitted them to its levels and r²SCAN's", "program": "The DFT code and BoltzTraP2 26.3.1", "known_error": "In our tests on 16 doped crystals with gaps under 1 eV in r²SCAN, it missed 66 measured coefficients by 20 μV/K in the median, and nine in ten by under 70. Our checks add no k-points between the lines that a note describes, so a value can occasionally be off by several times what they show, above all where many bands cross near an edge, as in a supercell."}, "notes": ["Each mass is that of one parabolic band with as many holes and the same conductivity or Seebeck coefficient.", "While one sign of carrier conducts, the coefficient depends on how the relaxation time changes with energy, and not on its length. The second set of values has scattering in proportion to the density of states, which in doped crystals missed measurements by more, nearly always falling short, and sometimes had the wrong sign.", "Doping only moves the Fermi level in the static crystal's bands, which is crude at 10²¹ per cm³. Phonon drag and polarons are left out, and whether the crystal can be so doped or so heated isn't calculated.", "The remaining notes are on the crystal's structure and ground state.", "r²SCAN binds monovalent Cu in oxides too weakly against divalent Cu and the metal, by about 0.1 eV for each Cu atom in our test against measurement. So it makes Cu₂O unstable against CuO and Cu, though the real one is stable.", "r²SCAN puts Cu's and Ag's filled d levels too high, so such a compound's gap is typically 0.8 to 1.5 eV too narrow, and can close."], "caution": "Some of these results are doubtful; see the notes after them.", "structure": {"cell": {"a": 2.976, "c": 11.924}, "sites": [["Ag", "1a", 0, 0, 0], ["Cu", "1d", "1/3", "2/3", 0.5], ["Ga", "2i", "2/3", "1/3", 0.2605], ["O", "2g", 0, 0, 0.1763], ["O", "2h", "1/3", "2/3", 0.3449]], "relaxed_in": "r²SCAN", "starting_structure": "a calculated one from the Open Quantum Materials Database"}, "values": {"net_doping_per_cm3": [1e+18, 1e+19, 1e+20, 1e+21], "seebeck_coefficient_microvolt_per_K": {"300 K": [734, 536, 340, 158], "600 K": [804, 606, 408, 208], "900 K": [828, 630, 431, 229]}, "seebeck_coefficient_with_scattering_by_density_of_states_microvolt_per_K": {"300 K": [705, 507, 313, 150], "600 K": [824, 625, 428, 240], "900 K": [859, 671, 473, 274]}, "seebeck_coefficient_by_axis_microvolt_per_K": {"a": {"300 K": [737, 539, 342, 159], "600 K": [805, 607, 408, 209], "900 K": [828, 630, 432, 230]}, "c": {"300 K": [599, 400, 200, null], "600 K": [null, null, null, null], "900 K": [null, null, null, null]}}, "conductivity_over_relaxation_time_1e18_per_ohm_m_s": {"300 K": [0.0094, 0.094, 0.94, 10], "600 K": [0.011, 0.11, 1.1, 11], "900 K": [0.011, 0.11, 1.1, 12]}, "conductivity_over_relaxation_time_by_axis_1e18_per_ohm_m_s": {"a": {"300 K": [0.014, 0.14, 1.4, 15], "600 K": [0.016, 0.16, 1.6, 17], "900 K": [0.017, 0.17, 1.7, 18]}, "c": {"300 K": [0.00061, 0.006, 0.053, null], "600 K": [null, null, null, null], "900 K": [null, null, null, null]}}, "undoped_seebeck_coefficient_microvolt_per_K": {"900 K": -564}, "undoped_seebeck_coefficient_with_scattering_by_density_of_states_microvolt_per_K": {"900 K": -891}, "undoped_seebeck_coefficient_by_axis_microvolt_per_K": {"a": {"900 K": -348}, "c": {"900 K": -960}}, "undoped_conductivity_over_relaxation_time_1e18_per_ohm_m_s": {"900 K": 0.00044}, "undoped_conductivity_over_relaxation_time_by_axis_1e18_per_ohm_m_s": {"a": {"900 K": 0.00043}, "c": {"900 K": 0.00047}}, "undoped_carriers_of_each_sign_per_cm3": {"900 K": 7000000000000000.0}, "fermi_level_below_the_valence_band_top_eV": {"300 K": [-0.15, -0.09, -0.03, 0.05], "600 K": [-0.36, -0.24, -0.12, 0.02], "900 K": [-0.57, -0.39, -0.21, -0.01]}, "conductivity_mass_in_electron_masses": {"300 K": [3.0, 3.0, 3.0, 2.8], "600 K": [2.6, 2.6, 2.6, 2.5], "900 K": [2.5, 2.5, 2.5, 2.4]}, "seebeck_mass_in_electron_masses": {"300 K": [6.5, 6.5, 6.5, 6.6], "600 K": [5.5, 5.5, 5.5, 5.2], "900 K": [4.5, 4.5, 4.4, 4.1]}, "highest_power_factor_over_relaxation_time_1e10_W_per_m_K2_s": {"300 K": 25, "600 K": 49, "900 K": 62}, "doping_at_that_power_factor_per_cm3": {"300 K": 1e+21, "600 K": 1e+21, "900 K": 1e+21}, "seebeck_coefficient_at_that_power_factor_microvolt_per_K": {"300 K": 158, "600 K": 208, "900 K": 229}, "gap_of_these_bands_eV": 1.64}, "ground_state": {"method": "r²SCAN", "program": "dft", "energy_above_hull_meV_per_atom": 31, "magnetic_order": "none"}, "notes_on_the_results": {"notes": ["The bands are r²SCAN's, corrected by a fit to HSE06's own levels at 44 k-points. Near the edges the fit misses a point that is left out of it by about 3 meV, on average.", "The bands have a gap of 1.64 eV, against a gap of 0.60 eV in r²SCAN with spin–orbit coupling.", "Within 0.3 eV of their top, the valence bands have maxima at H (2 valleys). Valleys with a barrier of under 15 meV between them count as one. Where two bands cross, the interpolation can make the crossing look like a valley.", "The sums count the calculated bands' states within 1.2 eV of the band edges, with BoltzTraP2's limit on the Fermi function's argument (fd._FD_XMAX) set to 60. For the second set, our script finds the mean squared velocity at each energy in bins of 0.005 meV, on up to eight randomly shifted k-meshes.", "BoltzTraP2 interpolated the bands from 270 k-points that symmetry leaves distinct, and misses further points near the edges by about 1 meV. The crystal's lattice planes lie up to 11.9 Å apart, so each k-point near a band edge was put on a line of 16 across the zone, at right angles to those planes. As a check, the sums were repeated with lines of half as many, and with a Fourier series that is smoother from one line to the next, each time with other random shifts. That changes the given tables of Seebeck coefficients and conductivities by 5% or less, with a coefficient's size taken as at least 86 μV/K and at most 500. Any that it changes by over 5%, or doesn't give, is null, as is an axis's coefficient wherever its conductivity is. So is any mass or power factor that rests on one, or itself changes by over 10%, or whose best doping isn't settled. The values along an axis are null wherever it conducts under 2% as well as the best, since the fit's errors of a few meV can exceed the bands' own dispersion along it.", "At 900 K and light doping, the undoped crystal's own electrons and holes shrink the second set's values. Those values then hang on the gap.", "The undoped values hang on the gap, and the coefficient above all on the assumption that electrons and holes have the same relaxation time. At 900 K they hold only for a perfect crystal, since a real one's defects can outnumber so few carriers. At 300 and 600 K so few carriers cross the gap that they aren't given.", "The values without an axis are for grains of all orientations side by side. It can conduct under 5% as well along c as it does at best, so the coefficient there is of little use.", "The highest power factor is sought among the dopings of 10¹⁷ to 10²¹ per cm³ that give the coefficient the carriers' own sign, and leave the Fermi level within 0.5 eV of the gap. At 300, 600 and 900 K it is still rising at one of those limits."]}, "run_times": {"this_property": ["r²SCAN+SOC single point with band energies, 3 runs (8 atoms, 300 k-points): from 14 s (bands at 93 k-points) to 20 s (bands at 156 k-points) on 16 vCPUs, summing to 49 s.", "r²SCAN+SOC single point with band energies, 2 runs (8 atoms, 300 k-points): 15 s (bands at 7 k-points) and 22 s (bands at 14 k-points) on 4 vCPUs (AMD EPYC).", "Gaussian-process model of a hybrid's correction to the bands, 3 runs: 1 s each on 4 vCPUs (AMD EPYC), summing to 3 s.", "HSE06+SOC single point with band energies, 2 runs (8 atoms, 72 k-points, light settings): 75 s (bands at 12 k-points) and 96 s (bands at 18 k-points) on 16 vCPUs (AMD EPYC).", "BoltzTraP2, band interpolation and Boltzmann transport, 3 runs (8 atoms, 6 bands): from 14 s (158 irreducible k-points) to 32 s (270 irreducible k-points) on 4 vCPUs (AMD EPYC), summing to 65 s.", "BoltzTraP2, band interpolation and search for valleys (8 atoms, 6 bands, 120 irreducible k-points): 6 s on 4 vCPUs (AMD EPYC).", "Together these used 66 vCPU-minutes."]}}